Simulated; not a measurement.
{"formula": "TiBr2", "space_group": "P-3m1", "property": "refractive index and optical absorption", "method": {"name": "r²SCAN+U+rVV10 by independent particles, moved to HSE06's gap, without excitons, local fields, phonons or spin–orbit coupling", "program": "dft", "known_error": "We have no test on magnets, and in our tests on 54 other crystals with direct gaps over 1.2 eV, it missed the refractive index measured below the gap by 3% on average."}, "notes": ["Those differ slightly, which adds to the error of any difference between the runs, and can by itself fail a check.", "In a magnet one shift for all transitions is crude, and those within an ion's own shell, which colour many such crystals, are missing. Its magnetic order, with its orbitals, has less symmetry than the given structure, and so adds to any difference between polarisations. Domains, or warmth, would average that part out. Local fields would lower the index and the absorption most for light polarised perpendicular to its layers. In our tests on four layered semiconductors, that index less the one within the layers was 0.2 to 0.6 too high, so a large birefringence may be half the real one, and a small one many times too small or of the wrong sign.", "The onsets share the error of HSE06's gap. In our tests on 44 magnetic insulators of 3d metals, HSE06 missed the measured gap, mostly an edge of absorption, by 0.7 eV on average, and was usually too wide.", "The remaining notes are on the crystal's structure and ground state.", "In our tests on five chlorides and bromides, the gap in r²SCAN with a U was up to 1.5 eV too narrow.", "r²SCAN+U+rVV10 can choose the wrong magnetic order, or give one to a crystal that really has none."], "caution": "Some of these results are doubtful; see the notes after them.", "structure": {"cell": {"a": 3.894, "c": 6.214}, "sites": [["Ti", "1a", 0, 0, 0], ["Br", "2d", "1/3", "2/3", 0.2443]], "relaxed_in": "r²SCAN+U+rVV10 (U = 1.4 eV on Ti)", "starting_structure": "a calculated one from the Materials Project"}, "values": {"refractive_index_at_long_wavelengths": 1.98, "electronic_permittivity": 3.93, "refractive_index_at_589_nm": 2.06, "refractive_index_at_589_nm_by_polarisation": {"across c": 2.11, "along c": 1.96}, "birefringence_at_long_wavelengths": 0.114, "birefringence_at_589_nm": 0.18, "abbe_number": 11, "onset_of_direct_absorption_at_1_per_μm_eV": 2.81, "onset_above_band_gap_eV": 0.21, "onset_of_direct_absorption_at_10_per_μm_eV": 2.83, "direct_absorption_at_589_nm_per_μm": 0, "efficiency_of_an_ideal_solar_cell_0.5_μm_thick_by_direct_absorption_percent": 5.0}, "ground_state": {"method": "r²SCAN+U+rVV10", "program": "dft", "energy_above_hull_meV_per_atom": 0, "magnetic_order": "antiferromagnetic"}, "notes_on_the_results": {"notes": ["Every transition is moved up by 0.54 eV, which makes the least direct gap 2.81 eV, as in HSE06. The band gap in HSE06 is 2.60 eV, and without phonons nothing is absorbed between the two.", "The transition across r²SCAN+U+rVV10's least direct gap is weak: its Kane energy 2|p|²/m is 0.09 eV, as a mean over polarisations (0.13 across c and 0.00 along c). No transition at that point up to 3.0 eV higher has a mean Kane energy of 1 eV. But absorption is strong just above that gap, so the transition across the least direct gap doesn't describe the edge.", "Some polarisation reaches 1 per μm at 2.81 eV, but from 3.27 to 3.48 eV none does, and only at 3.78 eV do they all. By axis, it is first reached at 2.81 eV across c and 3.75 eV along c. In between, the strongest absorption falls back to 0.00 per μm, at 3.40 eV.", "Up to 10 eV, the mean ε₂, smoothed, has peaks of 1.0 at 2.9 eV, 1.1 at 3.8 eV, 1.0 at 5.0 eV and 6.0 at 7.3 eV.", "Sunlight (AM1.5G) offers 5.0 mA/cm² above the band gap of 2.60 eV, of which a film 500 nm thick on a mirror, with no reflection at its front, absorbs 2.4 by direct transitions. With only the radiative loss of a perfect absorber with that gap, a film's efficiency would be 5.0%.", "The order of its spins splits polarisations that the given structure makes alike, so the spread of the onsets is unsure, and the birefringence may owe something to that order.", "A weaker band lies below the main absorption, and the onset at 1 per μm may be either's.", "The remaining notes are on the crystal's structure and ground state.", "In its magnetic order, a distortion strains the crystal by up to 0.4%, which is averaged out in the structure that is given."]}, "run_times": {"this_property": ["HSE06 single point with band energies (6 atoms, 48 k-points, bands at 6 k-points, spin-polarised): 23 s on 16 vCPUs (AMD EPYC).", "PBEsol+U single point, 2 runs (6 atoms, 16 k-points, spin-polarised): 5 to 6 s each on 4 vCPUs (AMD EPYC).", "PBEsol+U search for the lowest filling of the orbitals (6 atoms, 16 k-points, spin-polarised, light settings): 10 s on 4 vCPUs (AMD EPYC).", "HSE06 single point with band energies (6 atoms, 48 k-points, bands at 6 k-points, spin-polarised): 2.5 min on 16 vCPUs (AMD EPYC).", "r²SCAN+U+rVV10 single point with independent-particle optics, 2 runs (6 atoms, 288 k-points, spin-polarised): 17 s (1 k-point for the optics, 22 empty bands) and 2.4 min (40 empty bands) on 16 vCPUs (AMD EPYC).", "Together these used 89 vCPU-minutes."]}}